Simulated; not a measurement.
{"formula": "Lu2S3", "space_group": "R-3c", "property": "refractive index and optical absorption", "method": {"name": "r²SCAN by independent particles, moved to HSE06's gap, without excitons, local fields, phonons or spin–orbit coupling", "program": "dft", "known_error": "In our tests on 54 crystals with direct gaps over 1.2 eV, it missed the refractive index measured below the gap by 3% on average, while Abbe numbers were about a quarter too high, and absorption near the edge was often only half the measured."}, "notes": ["The onsets share the error of HSE06's gap. In our tests on 150 semiconductors to which it gave 1 to 4 eV, HSE06 missed the measured gap by 0.3 eV on average, and was up to about 1 eV too narrow in ionic ones.", "The remaining notes are on the crystal's structure and ground state.", "A real form can lie above another if it is made at high pressure or temperature. DFT can also misrank two forms, as r²SCAN puts rutile above anatase, and hcp Co above bcc.", "The gap in r²SCAN is typically 20 to 30% too narrow, by our tests."], "caution": "Some of these results are doubtful; see the notes after them.", "structure": {"cell": {"a": 6.715, "c": 18.195}, "sites": [["Lu", "12c", 0, 0, 0.1512], ["S", "18e", 0.3045, 0, 0.25]], "relaxed_in": "r²SCAN", "starting_structure": "a calculated one from the Materials Project"}, "values": {"refractive_index_at_long_wavelengths": 2.38, "electronic_permittivity": 5.66, "refractive_index_at_589_nm": 2.49, "refractive_index_at_589_nm_by_polarisation": {"across c": 2.5, "along c": 2.48}, "birefringence_at_long_wavelengths": 0.024, "birefringence_at_589_nm": 0.028, "abbe_number": 16, "onset_of_direct_absorption_at_1_per_μm_eV": 3.86, "onset_above_band_gap_eV": 0.37, "onset_of_direct_absorption_at_10_per_μm_eV": 3.98, "direct_absorption_at_589_nm_per_μm": 0, "efficiency_of_an_ideal_solar_cell_0.5_μm_thick_by_direct_absorption_percent": 0.1}, "ground_state": {"method": "r²SCAN", "program": "dft", "energy_above_hull_meV_per_atom": 16, "magnetic_order": "none"}, "notes_on_the_results": {"notes": ["Every transition is moved up by 0.68 eV, which makes the least direct gap 3.85 eV, as in HSE06. The band gap in HSE06 is 3.49 eV, and without phonons nothing is absorbed between the two.", "The transition across r²SCAN's least direct gap, at Γ, is allowed: its Kane energy 2|p|²/m is 1.28 eV, as a mean over polarisations (0.00 across c and 3.8 along c). Another strong transition lies only 0.04 eV higher, and isn't counted.", "The polarisations' onsets lie close together: their spread, from where one reaches 1 per μm to where all do, is 0.01 eV.", "Up to 11 eV, the mean ε₂, smoothed, has peaks of 8.7 at 5.4 eV, 8.1 at 6.4 eV and 7.2 at 8.3 eV.", "Spin–orbit coupling, which is left out, narrows the band gap by 0.05 eV, and may move the onsets by as much.", "The remaining notes are on the crystal's structure and ground state.", "The crystal lies 16 meV per atom above another structure of this formula, one built by analogy with a form of Sc₂S₃, in space group Fddd."]}, "run_times": {"this_property": ["HSE06 single point with band energies (10 atoms, 50 k-points, bands at 5 k-points): 18 s on 16 vCPUs (AMD EPYC).", "r²SCAN single point with independent-particle optics, 2 runs (10 atoms, 108 k-points): 13 s (1 k-point for the optics, 41 empty bands) and 12 min (65 empty bands) on 4 vCPUs (AMD EPYC).", "Together these used 55 vCPU-minutes."]}}